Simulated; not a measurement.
{"material": "amorphous B₂O₃ on 4H-SiC", "family": "amorphous insulators on GaN and silicon carbide", "design": {"channel": "4H-SiC", "host": "B", "guest": null, "share": 0.1, "nitrogen": 0}, "what": "one periodic stack of amorphous B₂O₃ and 4H-SiC(0001), with two interfaces", "formula": "B50C120H24O87Si120", "method": "Quenched from the melt with the learned potential PET-MAD, and partly relaxed in r²SCAN with the channel's inner planes held. The barriers use this stack's line-up, HSE06 edges for the channel, and dielectric-dependent PBE0 edges for the vibrating glass. The channel is two mirrored halves, whose backs are capped with hydrogen and face each other across a gap.", "check_against_measurements": {"summary": "Barriers for holes were compared with 18 photoemission values from three groups, mostly of simple oxides on GaN. A change of insulator within one group's values was 0.63 eV off, against 1.03 eV for predicting no change, but among the metal oxides alone it was hardly better than predicting no change. Barriers for electrons failed the same check (1.6 eV off, no better than no change), and oxynitrides, the interface's own dipole and the other properties are unchecked.", "properties": {"barrier for holes": {"bar": "missed, with an error in a change of 0.63 eV, where 0.5 was allowed and predicting no change gives 1.03", "least_change_taken_as_resolved": "0.65 eV"}}, "failed": {"barrier for electrons": "an error in a change of 1.63 eV, against a bar of 0.50 and 1.60 for predicting no change"}}, "known_limit": "Against 12 measured cases on GaN and SiC, ten of this method's conduction edges were within about 0.8 eV, as often high as low. MgO's was about 3 eV too low, and that of an oxide of Al and Ti 1.5 eV too high. So a change in the barrier for electrons between insulators was no better than predicting none.", "caveats": ["By our own rule, a cell is partly crystallised if its cations' strongest Bragg peak is over half a perfect crystal's. Glassy ones have 0.15 to 0.4 of it, and some lie between.", "The hybrid's gaps of these glasses can miss those of real films by about 2 eV either way. Silica's is 9.9 eV against a measured 8.9 (Afanas'ev and Stesmans, 2000), and MgO's barriers on GaN are 2.3 eV for holes and 0.1 for electrons, against a measured 1.2 and 2.8 (Supardan and colleagues, 2019)."], "quench_ps": 13.8, "partly_crystallised": false, "strongest_bragg_peak_of_the_cations": 0.177, "barriers_ev": {"electrons": 3.904, "holes": 3.343}, "r2scan_gap_at_one_k_point_ev": 3.142, "largest_force_left_ev_angstrom": 0.069, "structure_from_learned_potential": {"lattice_angstrom": [[9.228, 5.328, 0.0], [-9.228, 5.328, 0.0], [0.0, 0.0, 50.384]], "sites_fractional": [["Si", 0.9886, 0.496, 0.5448], ["Si", 0.1608, 0.8341, 0.5449], ["Si", 0.9981, 0.999, 0.542], ["Si", 0.1688, 0.3379, 0.5432], ["Si", 0.3272, 0.6593, 0.5451], ["Si", 0.3331, 0.1663, 0.5426], ["Si", 0.504, 0.5033, 0.5427], ["Si", 0.6629, 0.8352, 0.544], ["Si", 0.4933, 0.0054, 0.545], ["Si", 0.6683, 0.3355, 0.5427], ["Si", 0.8253, 0.6655, 0.5427], ["Si", 0.8363, 0.1666, 0.5443], ["C", 0.1612, 0.6643, 0.5336], ["C", 0.3275, 0.9974, 0.5307], ["C", 0.1662, 0.1688, 0.5315], ["C", 0.3357, 0.501, 0.5307], ["C", 0.4934, 0.8342, 0.5337], ["C", 0.5005, 0.3341, 0.5311], ["C", 0.6643, 0.6713, 0.5302], ["C", 0.8305, 0.9995, 0.5311], ["C", 0.6667, 0.1658, 0.5322], ["C", 0.8304, 0.502, 0.5302], ["C", 0.9955, 0.8304, 0.5311], ["C", 0.9992, 0.335, 0.5317], ["Si", 0.1655, 0.6661, 0.4948], ["Si", 0.3322, 0.9989, 0.4938], ["Si", 0.1668, 0.1673, 0.4938], ["Si", 0.334, 0.5004, 0.4937], ["Si", 0.4984, 0.8334, 0.4948], ["Si", 0.5003, 0.3336, 0.4937], ["Si", 0.6663, 0.6678, 0.4934], ["Si", 0.8324, 0.9998, 0.4937], ["Si", 0.6667, 0.1661, 0.4942], ["Si", 0.8331, 0.5005, 0.4934], ["Si", 0.9994, 0.8324, 0.4938], ["Si", 0.9996, 0.3338, 0.4941], ["C", 0.1667, 0.5, 0.4815], ["C", 0.3333, 0.8333, 0.4815], ["C", 0.1667, 1.0, 0.4815], ["C", 0.3333, 0.3333, 0.4815], ["C", 0.5, 0.6667, 0.4815], ["C", 0.5, 0.1667, 0.4815], ["C", 0.6667, 0.5, 0.4815], ["C", 0.8333, 0.8333, 0.4815], ["C", 0.6667, 1.0, 0.4815], ["C", 0.8333, 0.3333, 0.4815], ["C", 0.0, 0.6667, 0.4815], ["C", 0.0, 0.1667, 0.4815], ["Si", 0.1667, 0.5, 0.444], ["Si", 0.3333, 0.8333, 0.444], ["Si", 0.1667, 1.0, 0.444], ["Si", 0.3333, 0.3333, 0.444], ["Si", 0.5, 0.6667, 0.444], ["Si", 0.5, 0.1667, 0.444], ["Si", 0.6667, 0.5, 0.444], ["Si", 0.8333, 0.8333, 0.444], ["Si", 0.6667, 1.0, 0.444], ["Si", 0.8333, 0.3333, 0.444], ["Si", 0.0, 0.6667, 0.444], ["Si", 0.0, 0.1667, 0.444], ["C", 0.1667, 0.6667, 0.4314], ["C", 0.3333, 0.0, 0.4314], ["C", 0.1667, 0.1667, 0.4314], ["C", 0.3333, 0.5, 0.4314], ["C", 0.5, 0.8333, 0.4314], ["C", 0.5, 0.3333, 0.4314], ["C", 0.6667, 0.6667, 0.4314], ["C", 0.8333, 0.0, 0.4314], ["C", 0.6667, 0.1667, 0.4314], ["C", 0.8333, 0.5, 0.4314], ["C", 0.0, 0.8333, 0.4314], ["C", 0.0, 0.3333, 0.4314], ["Si", 0.1667, 0.6667, 0.394], ["Si", 0.3333, 0.0, 0.394], ["Si", 0.1667, 0.1667, 0.394], ["Si", 0.3333, 0.5, 0.394], ["Si", 0.5, 0.8333, 0.394], ["Si", 0.5, 0.3333, 0.394], ["Si", 0.6667, 0.6667, 0.394], ["Si", 0.8333, 0.0, 0.394], ["Si", 0.6667, 0.1667, 0.394], ["Si", 0.8333, 0.5, 0.394], ["Si", 0.0, 0.8333, 0.394], ["Si", 0.0, 0.3333, 0.394], ["C", 1.0, 0.5, 0.3816], ["C", 0.1667, 0.8333, 0.3816], ["C", 0.0, 0.0, 0.3816], ["C", 0.1667, 0.3333, 0.3816], ["C", 0.3333, 0.6667, 0.3816], ["C", 0.3333, 0.1667, 0.3816], ["C", 0.5, 0.5, 0.3816], ["C", 0.6667, 0.8333, 0.3816], ["C", 0.5, 1.0, 0.3816], ["C", 0.6667, 0.3333, 0.3816], ["C", 0.8333, 0.6667, 0.3816], ["C", 0.8333, 0.1667, 0.3816], ["Si", 1.0, 0.5, 0.344], ["Si", 0.1667, 0.8333, 0.344], ["Si", 0.0, 0.0, 0.344], ["Si", 0.1667, 0.3333, 0.344], ["Si", 0.3333, 0.6667, 0.344], ["Si", 0.3333, 0.1667, 0.344], ["Si", 0.5, 0.5, 0.344], ["Si", 0.6667, 0.8333, 0.344], ["Si", 0.5, 1.0, 0.344], ["Si", 0.6667, 0.3333, 0.344], ["Si", 0.8333, 0.6667, 0.344], ["Si", 0.8333, 0.1667, 0.344], ["C", 0.1667, 0.6667, 0.3315], ["C", 0.3333, 0.0, 0.3315], ["C", 0.1667, 0.1667, 0.3315], ["C", 0.3333, 0.5, 0.3315], ["C", 0.5, 0.8333, 0.3315], ["C", 0.5, 0.3333, 0.3315], ["C", 0.6667, 0.6667, 0.3315], ["C", 0.8333, 0.0, 0.3315], ["C", 0.6667, 0.1667, 0.3315], ["C", 0.8333, 0.5, 0.3315], ["C", 0.0, 0.8333, 0.3315], ["C", 0.0, 0.3333, 0.3315], ["H", 0.1667, 0.6667, 0.3103], ["H", 0.3333, 0.0, 0.3103], ["H", 0.1667, 0.1667, 0.3103], ["H", 0.3333, 0.5, 0.3103], ["H", 0.5, 0.8333, 0.3103], ["H", 0.5, 0.3333, 0.3103], ["H", 0.6667, 0.6667, 0.3103], ["H", 0.8333, 0.0, 0.3103], ["H", 0.6667, 0.1667, 0.3103], ["H", 0.8333, 0.5, 0.3103], ["H", 0.0, 0.8333, 0.3103], ["H", 0.0, 0.3333, 0.3103], ["Si", 0.9982, 0.4955, 0.0015], ["Si", 0.1683, 0.8284, 0.0002], ["Si", 0.0016, 0.9998, 0.9983], ["Si", 0.1687, 0.3322, 0.0002], ["Si", 0.3293, 0.6682, 0.0004], ["Si", 0.3359, 0.1634, 0.0], ["Si", 0.5021, 0.5066, 1.0], ["Si", 0.6633, 0.829, 0.9998], ["Si", 0.4986, 0.0042, 0.0002], ["Si", 0.6697, 0.3401, 0.0003], ["Si", 0.8325, 0.662, 0.001], ["Si", 0.8355, 0.1734, 0.0], ["C", 0.1634, 0.6631, 0.0135], ["C", 0.3314, 0.9974, 0.0134], ["C", 0.1684, 0.1648, 0.0117], ["C", 0.3336, 0.5021, 0.0119], ["C", 0.4994, 0.8356, 0.0118], ["C", 0.4997, 0.336, 0.0117], ["C", 0.6686, 0.6677, 0.0134], ["C", 0.8326, 0.0007, 0.0103], ["C", 0.667, 0.1702, 0.012], ["C", 0.8349, 0.4995, 0.0139], ["C", 0.0008, 0.8325, 0.0111], ["C", 0.003, 0.3322, 0.0135], ["Si", 0.166, 0.666, 0.0505], ["Si", 0.3328, 0.9993, 0.0503], ["Si", 0.1668, 0.1659, 0.0496], ["Si", 0.3333, 0.5004, 0.0498], ["Si", 0.4999, 0.8339, 0.0497], ["Si", 0.4999, 0.334, 0.0497], ["Si", 0.6669, 0.6667, 0.0503], ["Si", 0.8333, 0.0002, 0.0492], ["Si", 0.6668, 0.1675, 0.0498], ["Si", 0.8335, 0.4998, 0.0507], ["Si", 0.0003, 0.8335, 0.0495], ["Si", 0.0007, 0.3331, 0.0504], ["C", 0.1667, 0.5, 0.0624], ["C", 0.3333, 0.8333, 0.0624], ["C", 0.1667, 1.0, 0.0624], ["C", 0.3333, 0.3333, 0.0624], ["C", 0.5, 0.6667, 0.0624], ["C", 0.5, 0.1667, 0.0624], ["C", 0.6667, 0.5, 0.0624], ["C", 0.8333, 0.8333, 0.0624], ["C", 0.6667, 1.0, 0.0624], ["C", 0.8333, 0.3333, 0.0624], ["C", 0.0, 0.6667, 0.0624], ["C", 0.0, 0.1667, 0.0624], ["Si", 0.1667, 0.5, 0.0999], ["Si", 0.3333, 0.8333, 0.0999], ["Si", 0.1667, 1.0, 0.0999], ["Si", 0.3333, 0.3333, 0.0999], ["Si", 0.5, 0.6667, 0.0999], ["Si", 0.5, 0.1667, 0.0999], ["Si", 0.6667, 0.5, 0.0999], ["Si", 0.8333, 0.8333, 0.0999], ["Si", 0.6667, 1.0, 0.0999], ["Si", 0.8333, 0.3333, 0.0999], ["Si", 0.0, 0.6667, 0.0999], ["Si", 0.0, 0.1667, 0.0999], ["C", 0.1667, 0.6667, 0.1125], ["C", 0.3333, 0.0, 0.1125], ["C", 0.1667, 0.1667, 0.1125], ["C", 0.3333, 0.5, 0.1125], ["C", 0.5, 0.8333, 0.1125], ["C", 0.5, 0.3333, 0.1125], ["C", 0.6667, 0.6667, 0.1125], ["C", 0.8333, 0.0, 0.1125], ["C", 0.6667, 0.1667, 0.1125], ["C", 0.8333, 0.5, 0.1125], ["C", 0.0, 0.8333, 0.1125], ["C", 0.0, 0.3333, 0.1125], ["Si", 0.1667, 0.6667, 0.1499], ["Si", 0.3333, 0.0, 0.1499], ["Si", 0.1667, 0.1667, 0.1499], ["Si", 0.3333, 0.5, 0.1499], ["Si", 0.5, 0.8333, 0.1499], ["Si", 0.5, 0.3333, 0.1499], ["Si", 0.6667, 0.6667, 0.1499], ["Si", 0.8333, 0.0, 0.1499], ["Si", 0.6667, 0.1667, 0.1499], ["Si", 0.8333, 0.5, 0.1499], ["Si", 0.0, 0.8333, 0.1499], ["Si", 0.0, 0.3333, 0.1499], ["C", 1.0, 0.5, 0.1623], ["C", 0.1667, 0.8333, 0.1623], ["C", 0.0, 0.0, 0.1623], ["C", 0.1667, 0.3333, 0.1623], ["C", 0.3333, 0.6667, 0.1623], ["C", 0.3333, 0.1667, 0.1623], ["C", 0.5, 0.5, 0.1623], ["C", 0.6667, 0.8333, 0.1623], ["C", 0.5, 1.0, 0.1623], ["C", 0.6667, 0.3333, 0.1623], ["C", 0.8333, 0.6667, 0.1623], ["C", 0.8333, 0.1667, 0.1623], ["Si", 1.0, 0.5, 0.1999], ["Si", 0.1667, 0.8333, 0.1999], ["Si", 0.0, 0.0, 0.1999], ["Si", 0.1667, 0.3333, 0.1999], ["Si", 0.3333, 0.6667, 0.1999], ["Si", 0.3333, 0.1667, 0.1999], ["Si", 0.5, 0.5, 0.1999], ["Si", 0.6667, 0.8333, 0.1999], ["Si", 0.5, 1.0, 0.1999], ["Si", 0.6667, 0.3333, 0.1999], ["Si", 0.8333, 0.6667, 0.1999], ["Si", 0.8333, 0.1667, 0.1999], ["C", 0.1667, 0.6667, 0.2124], ["C", 0.3333, 0.0, 0.2124], ["C", 0.1667, 0.1667, 0.2124], ["C", 0.3333, 0.5, 0.2124], ["C", 0.5, 0.8333, 0.2124], ["C", 0.5, 0.3333, 0.2124], ["C", 0.6667, 0.6667, 0.2124], ["C", 0.8333, 0.0, 0.2124], ["C", 0.6667, 0.1667, 0.2124], ["C", 0.8333, 0.5, 0.2124], ["C", 0.0, 0.8333, 0.2124], ["C", 0.0, 0.3333, 0.2124], ["H", 0.1667, 0.6667, 0.2336], ["H", 0.3333, 0.0, 0.2336], ["H", 0.1667, 0.1667, 0.2336], ["H", 0.3333, 0.5, 0.2336], ["H", 0.5, 0.8333, 0.2336], ["H", 0.5, 0.3333, 0.2336], ["H", 0.6667, 0.6667, 0.2336], ["H", 0.8333, 0.0, 0.2336], ["H", 0.6667, 0.1667, 0.2336], ["H", 0.8333, 0.5, 0.2336], ["H", 0.0, 0.8333, 0.2336], ["H", 0.0, 0.3333, 0.2336], ["O", 0.1526, 0.6188, 0.7724], ["O", 0.4148, 0.5855, 0.8156], ["O", 0.831, 0.8539, 0.6879], ["B", 0.5347, 0.5844, 0.8059], ["B", 0.368, 0.1937, 0.6309], ["O", 0.5155, 0.5368, 0.9676], ["O", 0.2287, 0.1749, 0.6964], ["O", 0.1921, 0.4405, 0.6939], ["O", 0.8173, 0.6331, 0.9688], ["O", 0.8605, 0.8441, 0.755], ["B", 0.7315, 0.6398, 0.9203], ["B", 0.0171, 0.5106, 0.6575], ["O", 0.796, 0.6506, 0.5751], ["O", 0.3078, 0.9281, 0.8947], ["B", 0.2848, 0.8817, 0.7176], ["B", 0.7721, 0.4297, 0.641], ["B", 0.9246, 0.9528, 0.7056], ["O", 0.2784, 0.4812, 0.6158], ["B", 0.3919, 0.9128, 0.6739], ["O", 0.2376, 0.5872, 0.7313], ["O", 0.5691, 0.7643, 0.6204], ["O", 0.0585, 0.9349, 0.9239], ["O", 0.1724, 0.3266, 0.968], ["O", 0.8614, 0.1694, 0.5765], ["B", 0.954, 0.7179, 0.7963], ["B", 0.1504, 0.6613, 0.798], ["B", 0.8356, 0.7055, 0.7543], ["O", 0.8799, 0.2554, 0.7283], ["O", 0.7071, 0.5042, 0.6925], ["O", 0.0811, 0.9479, 0.6133], ["B", 0.1206, 0.8511, 0.6033], ["B", 0.3392, 0.2331, 0.6782], ["B", 0.2619, 0.4892, 0.5894], ["O", 0.7995, 0.3987, 0.616], ["B", 0.484, 0.3551, 0.8257], ["B", 0.2156, 0.8111, 0.9094], ["O", 0.3512, 0.149, 0.9677], ["B", 0.7392, 0.5008, 0.9553], ["O", 0.669, 0.61, 0.6148], ["O", 0.0694, 0.7417, 0.9046], ["O", 0.889, 0.5072, 0.6568], ["B", 0.707, 0.8113, 0.6743], ["O", 0.2241, 0.3419, 0.655], ["O", 0.48, 0.0314, 0.5771], ["B", 0.6089, 0.811, 0.7847], ["O", 0.682, 0.3685, 0.9679], ["O", 0.6223, 0.8729, 0.6762], ["B", 0.4119, 0.0631, 0.9024], ["O", 0.9486, 0.4744, 0.5769], ["O", 0.315, 0.6788, 0.9681], ["O", 0.9706, 0.0365, 0.7868], ["O", 0.7228, 0.935, 0.7755], ["O", 0.6667, 0.6971, 0.6569], ["O", 0.9986, 0.9941, 0.5736], ["O", 0.6355, 0.385, 0.6504], ["B", 0.4253, 0.091, 0.9546], ["O", 0.8444, 0.7375, 0.9056], ["O", 0.9095, 0.0594, 0.7177], ["O", 0.1873, 0.3606, 0.5754], ["B", 0.663, 0.5937, 0.588], ["B", 0.1946, 0.7598, 0.6436], ["O", 0.53, 0.0294, 0.6748], ["B", 0.3841, 0.6893, 0.8071], ["O", 0.1039, 0.1692, 0.9306], ["B", 0.0551, 0.033, 0.9403], ["O", 0.1836, 0.8116, 0.9679], ["O", 0.3127, 0.623, 0.5772], ["O", 0.2347, 0.8062, 0.7408], ["B", 0.6305, 0.6884, 0.631], ["O", 0.3207, 0.8798, 0.6504], ["B", 0.8459, 0.0934, 0.5992], ["O", 0.7747, 0.4068, 0.728], ["O", 0.6448, 0.799, 0.9676], ["O", 0.4894, 0.0235, 0.968], ["O", 0.9872, 0.4745, 0.9688], ["O", 0.2694, 0.7586, 0.9283], ["O", 0.8856, 0.6501, 0.7733], ["O", 0.6862, 0.3454, 0.575], ["B", 0.1463, 0.5051, 0.7119], ["O", 0.4629, 0.3597, 0.6837], ["O", 0.0277, 0.3878, 0.6576], ["B", 0.989, 0.8036, 0.9113], ["B", 0.8138, 0.4086, 0.5896], ["B", 0.2083, 0.6716, 0.7481], ["B", 0.0125, 0.9737, 0.8058], ["B", 0.1867, 0.0444, 0.708], ["O", 0.6599, 0.8332, 0.5765], ["O", 0.3477, 0.1613, 0.5745], ["O", 0.9374, 0.8251, 0.8076], ["O", 0.4219, 0.123, 0.6158], ["O", 0.7229, 0.5117, 0.929], ["O", 0.3041, 0.112, 0.8536], ["B", 0.1471, 0.3922, 0.6689], ["B", 0.4453, 0.1967, 0.8615], ["O", 0.1437, 0.6398, 0.6589], ["O", 0.3305, 0.8335, 0.6967], ["O", 0.4373, 0.1036, 0.9283], ["O", 0.5376, 0.3169, 0.847], ["O", 0.4803, 0.8027, 0.7913], ["B", 0.6028, 0.415, 0.6755], ["B", 0.8508, 0.1437, 0.7117], ["O", 0.767, 0.6282, 0.7322], ["O", 0.0097, 0.4922, 0.7108], ["O", 0.3464, 0.2639, 0.8164], ["O", 0.1171, 0.0519, 0.8236], ["B", 0.2787, 0.3702, 0.6299], ["B", 0.7497, 0.5127, 0.718], ["B", 0.4203, 0.108, 0.5892], ["O", 0.1267, 0.756, 0.6203], ["O", 0.8534, 0.2116, 0.9681], ["B", 0.2532, 0.7475, 0.9548], ["O", 0.6254, 0.6916, 0.7888], ["O", 0.0051, 0.9971, 0.9661], ["O", 0.0438, 0.6797, 0.8084], ["B", 0.8531, 0.9385, 0.7721], ["O", 0.0241, 0.3405, 0.9348], ["O", 0.5318, 0.5192, 0.5751], ["B", 0.5929, 0.6686, 0.9545], ["B", 0.0178, 0.0134, 0.6], ["B", 0.1028, 0.279, 0.9439], ["O", 0.6285, 0.6729, 0.9284], ["B", 0.6402, 0.8692, 0.602], ["B", 0.6433, 0.0094, 0.6804], ["O", 0.152, 0.8437, 0.577], ["O", 0.7684, 0.1241, 0.6894], ["O", 0.2918, 0.013, 0.715], ["O", 0.0452, 0.9428, 0.7111], ["O", 0.9574, 0.0861, 0.6121], ["B", 0.9502, 0.3445, 0.9567], ["B", 0.885, 0.3835, 0.7222], ["O", 0.2586, 0.681, 0.8148], ["O", 0.3435, 0.2981, 0.6197], ["B", 0.2547, 0.1423, 0.8308], ["O", 0.4932, 0.1665, 0.8842], ["O", 0.71, 0.0107, 0.6098], ["O", 0.5698, 0.4846, 0.8137], ["O", 0.3324, 0.1515, 0.6564]]}, "structure_after_r2scan": {"lattice_angstrom": [[9.228, 5.328, 0.0], [-9.228, 5.328, 0.0], [0.0, 0.0, 50.384]], "sites_fractional": [["Si", 0.9932, 0.4981, 0.544], ["Si", 0.1636, 0.8341, 0.5447], ["Si", 0.9987, 0.9971, 0.5426], ["Si", 0.1707, 0.3375, 0.5435], ["Si", 0.3295, 0.659, 0.5451], ["Si", 0.3362, 0.1653, 0.5431], ["Si", 0.5054, 0.5027, 0.5427], ["Si", 0.6649, 0.8355, 0.5441], ["Si", 0.4963, 0.0036, 0.5445], ["Si", 0.672, 0.3353, 0.5433], ["Si", 0.827, 0.665, 0.5428], ["Si", 0.8396, 0.1676, 0.5442], ["C", 0.1647, 0.6655, 0.5333], ["C", 0.3301, 0.9973, 0.5307], ["C", 0.1678, 0.1674, 0.5323], ["C", 0.3371, 0.5003, 0.5307], ["C", 0.4955, 0.8332, 0.5335], ["C", 0.5029, 0.3336, 0.5315], ["C", 0.666, 0.6713, 0.5303], ["C", 0.8327, 0.9996, 0.5313], ["C", 0.6692, 0.1658, 0.5322], ["C", 0.8323, 0.502, 0.5302], ["C", 0.9974, 0.8301, 0.5312], ["C", 0.0019, 0.3355, 0.5315], ["Si", 0.1663, 0.6665, 0.4947], ["Si", 0.3324, 0.9989, 0.4938], ["Si", 0.1671, 0.167, 0.4942], ["Si", 0.3343, 0.5003, 0.4937], ["Si", 0.4986, 0.833, 0.4947], ["Si", 0.5007, 0.3334, 0.4939], ["Si", 0.6666, 0.6679, 0.4935], ["Si", 0.8327, 0.9997, 0.4939], ["Si", 0.6673, 0.1663, 0.4943], ["Si", 0.8332, 0.5004, 0.4935], ["Si", 0.9994, 0.8321, 0.4939], ["Si", 0.0003, 0.3338, 0.4941], ["C", 0.1667, 0.5, 0.4815], ["C", 0.3333, 0.8333, 0.4815], ["C", 0.1667, 1.0, 0.4815], ["C", 0.3333, 0.3333, 0.4815], ["C", 0.5, 0.6667, 0.4815], ["C", 0.5, 0.1667, 0.4815], ["C", 0.6667, 0.5, 0.4815], ["C", 0.8333, 0.8333, 0.4815], ["C", 0.6667, 1.0, 0.4815], ["C", 0.8333, 0.3333, 0.4815], ["C", 0.0, 0.6667, 0.4815], ["C", 0.0, 0.1667, 0.4815], ["Si", 0.1667, 0.5, 0.444], ["Si", 0.3333, 0.8333, 0.444], ["Si", 0.1667, 1.0, 0.444], ["Si", 0.3333, 0.3333, 0.444], ["Si", 0.5, 0.6667, 0.444], ["Si", 0.5, 0.1667, 0.444], ["Si", 0.6667, 0.5, 0.444], ["Si", 0.8333, 0.8333, 0.444], ["Si", 0.6667, 1.0, 0.444], ["Si", 0.8333, 0.3333, 0.444], ["Si", 0.0, 0.6667, 0.444], ["Si", 0.0, 0.1667, 0.444], ["C", 0.1667, 0.6667, 0.4314], ["C", 0.3333, 0.0, 0.4314], ["C", 0.1667, 0.1667, 0.4314], ["C", 0.3333, 0.5, 0.4314], ["C", 0.5, 0.8333, 0.4314], ["C", 0.5, 0.3333, 0.4314], ["C", 0.6667, 0.6667, 0.4314], ["C", 0.8333, 0.0, 0.4314], ["C", 0.6667, 0.1667, 0.4314], ["C", 0.8333, 0.5, 0.4314], ["C", 0.0, 0.8333, 0.4314], ["C", 0.0, 0.3333, 0.4314], ["Si", 0.1667, 0.6667, 0.394], ["Si", 0.3333, 0.0, 0.394], ["Si", 0.1667, 0.1667, 0.394], ["Si", 0.3333, 0.5, 0.394], ["Si", 0.5, 0.8333, 0.394], ["Si", 0.5, 0.3333, 0.394], ["Si", 0.6667, 0.6667, 0.394], ["Si", 0.8333, 0.0, 0.394], ["Si", 0.6667, 0.1667, 0.394], ["Si", 0.8333, 0.5, 0.394], ["Si", 0.0, 0.8333, 0.394], ["Si", 0.0, 0.3333, 0.394], ["C", 1.0, 0.5, 0.3816], ["C", 0.1667, 0.8333, 0.3816], ["C", 0.0, 0.0, 0.3816], ["C", 0.1667, 0.3333, 0.3816], ["C", 0.3333, 0.6667, 0.3816], ["C", 0.3333, 0.1667, 0.3816], ["C", 0.5, 0.5, 0.3816], ["C", 0.6667, 0.8333, 0.3816], ["C", 0.5, 1.0, 0.3816], ["C", 0.6667, 0.3333, 0.3816], ["C", 0.8333, 0.6667, 0.3816], ["C", 0.8333, 0.1667, 0.3816], ["Si", 1.0, 0.5, 0.344], ["Si", 0.1667, 0.8333, 0.344], ["Si", 0.0, 0.0, 0.344], ["Si", 0.1667, 0.3333, 0.344], ["Si", 0.3333, 0.6667, 0.344], ["Si", 0.3333, 0.1667, 0.344], ["Si", 0.5, 0.5, 0.344], ["Si", 0.6667, 0.8333, 0.344], ["Si", 0.5, 1.0, 0.344], ["Si", 0.6667, 0.3333, 0.344], ["Si", 0.8333, 0.6667, 0.344], ["Si", 0.8333, 0.1667, 0.344], ["C", 0.1667, 0.6667, 0.3315], ["C", 0.3333, 0.0, 0.3315], ["C", 0.1667, 0.1667, 0.3315], ["C", 0.3333, 0.5, 0.3315], ["C", 0.5, 0.8333, 0.3315], ["C", 0.5, 0.3333, 0.3315], ["C", 0.6667, 0.6667, 0.3315], ["C", 0.8333, 0.0, 0.3315], ["C", 0.6667, 0.1667, 0.3315], ["C", 0.8333, 0.5, 0.3315], ["C", 0.0, 0.8333, 0.3315], ["C", 0.0, 0.3333, 0.3315], ["H", 0.1667, 0.6667, 0.3103], ["H", 0.3333, 0.0, 0.3103], ["H", 0.1667, 0.1667, 0.3103], ["H", 0.3333, 0.5, 0.3103], ["H", 0.5, 0.8333, 0.3103], ["H", 0.5, 0.3333, 0.3103], ["H", 0.6667, 0.6667, 0.3103], ["H", 0.8333, 0.0, 0.3103], ["H", 0.6667, 0.1667, 0.3103], ["H", 0.8333, 0.5, 0.3103], ["H", 0.0, 0.8333, 0.3103], ["H", 0.0, 0.3333, 0.3103], ["Si", 0.9973, 0.4948, 0.0015], ["Si", 0.1677, 0.8278, 0.0002], ["Si", 0.0005, 0.9989, 0.9983], ["Si", 0.1682, 0.3314, 0.0002], ["Si", 0.3288, 0.6672, 0.0005], ["Si", 0.3346, 0.1625, 0.0], ["Si", 0.5005, 0.5053, 0.0002], ["Si", 0.6622, 0.8282, 0.9998], ["Si", 0.4978, 0.0035, 0.0001], ["Si", 0.6685, 0.339, 0.0002], ["Si", 0.8313, 0.6614, 0.001], ["Si", 0.8345, 0.1723, 1.0], ["C", 0.1626, 0.6622, 0.0135], ["C", 0.3307, 0.9967, 0.0134], ["C", 0.1674, 0.1639, 0.0117], ["C", 0.3324, 0.5011, 0.0121], ["C", 0.4988, 0.8351, 0.0118], ["C", 0.4987, 0.335, 0.0116], ["C", 0.668, 0.667, 0.0135], ["C", 0.8318, 0.9999, 0.0103], ["C", 0.6662, 0.1693, 0.0119], ["C", 0.8341, 0.4989, 0.0138], ["C", 0.0, 0.8318, 0.0109], ["C", 0.0024, 0.3316, 0.0135], ["Si", 0.1656, 0.6656, 0.0504], ["Si", 0.3325, 0.9991, 0.0502], ["Si", 0.1667, 0.1657, 0.0496], ["Si", 0.333, 0.5002, 0.0498], ["Si", 0.4997, 0.8339, 0.0497], ["Si", 0.4997, 0.3338, 0.0496], ["Si", 0.6669, 0.6666, 0.0503], ["Si", 0.8331, 1.0, 0.0491], ["Si", 0.6666, 0.1673, 0.0497], ["Si", 0.8334, 0.4996, 0.0505], ["Si", 0.0002, 0.8331, 0.0494], ["Si", 0.0007, 0.333, 0.0503], ["C", 0.1667, 0.5, 0.0624], ["C", 0.3333, 0.8333, 0.0624], ["C", 0.1667, 1.0, 0.0624], ["C", 0.3333, 0.3333, 0.0624], ["C", 0.5, 0.6667, 0.0624], ["C", 0.5, 0.1667, 0.0624], ["C", 0.6667, 0.5, 0.0624], ["C", 0.8333, 0.8333, 0.0624], ["C", 0.6667, 1.0, 0.0624], ["C", 0.8333, 0.3333, 0.0624], ["C", 0.0, 0.6667, 0.0624], ["C", 0.0, 0.1667, 0.0624], ["Si", 0.1667, 0.5, 0.0999], ["Si", 0.3333, 0.8333, 0.0999], ["Si", 0.1667, 1.0, 0.0999], ["Si", 0.3333, 0.3333, 0.0999], ["Si", 0.5, 0.6667, 0.0999], ["Si", 0.5, 0.1667, 0.0999], ["Si", 0.6667, 0.5, 0.0999], ["Si", 0.8333, 0.8333, 0.0999], ["Si", 0.6667, 1.0, 0.0999], ["Si", 0.8333, 0.3333, 0.0999], ["Si", 0.0, 0.6667, 0.0999], ["Si", 0.0, 0.1667, 0.0999], ["C", 0.1667, 0.6667, 0.1125], ["C", 0.3333, 0.0, 0.1125], ["C", 0.1667, 0.1667, 0.1125], ["C", 0.3333, 0.5, 0.1125], ["C", 0.5, 0.8333, 0.1125], ["C", 0.5, 0.3333, 0.1125], ["C", 0.6667, 0.6667, 0.1125], ["C", 0.8333, 0.0, 0.1125], ["C", 0.6667, 0.1667, 0.1125], ["C", 0.8333, 0.5, 0.1125], ["C", 0.0, 0.8333, 0.1125], ["C", 0.0, 0.3333, 0.1125], ["Si", 0.1667, 0.6667, 0.1499], ["Si", 0.3333, 0.0, 0.1499], ["Si", 0.1667, 0.1667, 0.1499], ["Si", 0.3333, 0.5, 0.1499], ["Si", 0.5, 0.8333, 0.1499], ["Si", 0.5, 0.3333, 0.1499], ["Si", 0.6667, 0.6667, 0.1499], ["Si", 0.8333, 0.0, 0.1499], ["Si", 0.6667, 0.1667, 0.1499], ["Si", 0.8333, 0.5, 0.1499], ["Si", 0.0, 0.8333, 0.1499], ["Si", 0.0, 0.3333, 0.1499], ["C", 1.0, 0.5, 0.1623], ["C", 0.1667, 0.8333, 0.1623], ["C", 0.0, 0.0, 0.1623], ["C", 0.1667, 0.3333, 0.1623], ["C", 0.3333, 0.6667, 0.1623], ["C", 0.3333, 0.1667, 0.1623], ["C", 0.5, 0.5, 0.1623], ["C", 0.6667, 0.8333, 0.1623], ["C", 0.5, 1.0, 0.1623], ["C", 0.6667, 0.3333, 0.1623], ["C", 0.8333, 0.6667, 0.1623], ["C", 0.8333, 0.1667, 0.1623], ["Si", 1.0, 0.5, 0.1999], ["Si", 0.1667, 0.8333, 0.1999], ["Si", 0.0, 0.0, 0.1999], ["Si", 0.1667, 0.3333, 0.1999], ["Si", 0.3333, 0.6667, 0.1999], ["Si", 0.3333, 0.1667, 0.1999], ["Si", 0.5, 0.5, 0.1999], ["Si", 0.6667, 0.8333, 0.1999], ["Si", 0.5, 1.0, 0.1999], ["Si", 0.6667, 0.3333, 0.1999], ["Si", 0.8333, 0.6667, 0.1999], ["Si", 0.8333, 0.1667, 0.1999], ["C", 0.1667, 0.6667, 0.2124], ["C", 0.3333, 0.0, 0.2124], ["C", 0.1667, 0.1667, 0.2124], ["C", 0.3333, 0.5, 0.2124], ["C", 0.5, 0.8333, 0.2124], ["C", 0.5, 0.3333, 0.2124], ["C", 0.6667, 0.6667, 0.2124], ["C", 0.8333, 0.0, 0.2124], ["C", 0.6667, 0.1667, 0.2124], ["C", 0.8333, 0.5, 0.2124], ["C", 0.0, 0.8333, 0.2124], ["C", 0.0, 0.3333, 0.2124], ["H", 0.1667, 0.6667, 0.2336], ["H", 0.3333, 0.0, 0.2336], ["H", 0.1667, 0.1667, 0.2336], ["H", 0.3333, 0.5, 0.2336], ["H", 0.5, 0.8333, 0.2336], ["H", 0.5, 0.3333, 0.2336], ["H", 0.6667, 0.6667, 0.2336], ["H", 0.8333, 0.0, 0.2336], ["H", 0.6667, 0.1667, 0.2336], ["H", 0.8333, 0.5, 0.2336], ["H", 0.0, 0.8333, 0.2336], ["H", 0.0, 0.3333, 0.2336], ["O", 0.2174, 0.6201, 0.7768], ["O", 0.4772, 0.5975, 0.8265], ["O", 0.8356, 0.8516, 0.6823], ["B", 0.6082, 0.6168, 0.8179], ["B", 0.3957, 0.1992, 0.6311], ["O", 0.512, 0.5348, 0.9679], ["O", 0.2652, 0.1815, 0.6968], ["O", 0.2734, 0.4924, 0.6948], ["O", 0.8144, 0.6317, 0.9687], ["O", 0.8897, 0.8581, 0.7557], ["B", 0.7229, 0.6381, 0.9205], ["B", 0.0316, 0.4645, 0.6584], ["O", 0.796, 0.6486, 0.5753], ["O", 0.2908, 0.9079, 0.8939], ["B", 0.2748, 0.8773, 0.7236], ["B", 0.7918, 0.4159, 0.6419], ["B", 0.9356, 0.9535, 0.6989], ["O", 0.3017, 0.4828, 0.6154], ["B", 0.3608, 0.8873, 0.6776], ["O", 0.2969, 0.6139, 0.7342], ["O", 0.5743, 0.7744, 0.6211], ["O", 0.0527, 0.9297, 0.9241], ["O", 0.1733, 0.3262, 0.968], ["O", 0.8705, 0.1748, 0.5763], ["B", 0.0398, 0.7571, 0.7939], ["B", 0.1975, 0.6542, 0.8021], ["B", 0.8936, 0.7326, 0.7537], ["O", 0.9288, 0.2707, 0.7226], ["O", 0.7555, 0.5278, 0.6918], ["O", 0.097, 0.9565, 0.613], ["B", 0.1262, 0.8519, 0.603], ["B", 0.3835, 0.2399, 0.6802], ["B", 0.2726, 0.4892, 0.5893], ["O", 0.828, 0.4301, 0.6157], ["B", 0.5586, 0.3824, 0.8304], ["B", 0.1996, 0.7939, 0.9095], ["O", 0.3471, 0.1456, 0.9678], ["B", 0.7362, 0.4997, 0.9553], ["O", 0.6666, 0.6144, 0.6147], ["O", 0.0531, 0.7286, 0.9057], ["O", 0.8864, 0.4116, 0.6594], ["B", 0.6961, 0.799, 0.6747], ["O", 0.3078, 0.3873, 0.6571], ["O", 0.4864, 0.0262, 0.5767], ["B", 0.6416, 0.8178, 0.7916], ["O", 0.68, 0.3674, 0.9677], ["O", 0.61, 0.8538, 0.6818], ["B", 0.3958, 0.0409, 0.9021], ["O", 0.9597, 0.4833, 0.5761], ["O", 0.3137, 0.6762, 0.9683], ["O", 0.9736, 0.038, 0.7897], ["O", 0.7314, 0.9272, 0.7755], ["O", 0.6416, 0.6811, 0.6577], ["O", 0.9895, 0.9808, 0.5743], ["O", 0.6647, 0.4007, 0.6511], ["B", 0.4156, 0.0823, 0.9545], ["O", 0.8353, 0.7384, 0.906], ["O", 0.9236, 0.0596, 0.7116], ["O", 0.1918, 0.3606, 0.5757], ["B", 0.6632, 0.5951, 0.5881], ["B", 0.1816, 0.7371, 0.6427], ["O", 0.5013, 0.9963, 0.6807], ["B", 0.4214, 0.6768, 0.8154], ["O", 0.1045, 0.1668, 0.9307], ["B", 0.053, 0.0302, 0.9405], ["O", 0.1835, 0.8098, 0.9679], ["O", 0.3169, 0.6222, 0.5773], ["O", 0.2618, 0.8106, 0.7474], ["B", 0.6231, 0.6869, 0.6313], ["O", 0.3004, 0.8547, 0.653], ["B", 0.8645, 0.1024, 0.5989], ["O", 0.8325, 0.4299, 0.7257], ["O", 0.6418, 0.7971, 0.9677], ["O", 0.487, 0.0222, 0.9679], ["O", 0.9862, 0.4732, 0.9687], ["O", 0.2553, 0.7428, 0.9283], ["O", 0.955, 0.6871, 0.7724], ["O", 0.6968, 0.3468, 0.5758], ["B", 0.2127, 0.539, 0.7134], ["O", 0.5104, 0.3547, 0.6888], ["O", 0.0804, 0.3704, 0.6634], ["B", 0.9792, 0.7979, 0.9118], ["B", 0.8277, 0.4211, 0.5892], ["B", 0.2574, 0.6819, 0.7527], ["B", 0.0807, 0.0212, 0.8012], ["B", 0.1996, 0.0471, 0.7078], ["O", 0.661, 0.8348, 0.5766], ["O", 0.3548, 0.1568, 0.5751], ["O", 0.0772, 0.8922, 0.8023], ["O", 0.4399, 0.121, 0.6158], ["O", 0.7166, 0.5112, 0.9291], ["O", 0.3334, 0.1283, 0.8484], ["B", 0.2195, 0.4187, 0.6719], ["B", 0.4659, 0.1911, 0.8611], ["O", 0.1316, 0.6056, 0.6541], ["O", 0.2821, 0.8178, 0.6999], ["O", 0.4121, 0.0802, 0.9281], ["O", 0.5823, 0.3145, 0.851], ["O", 0.5052, 0.7892, 0.7981], ["B", 0.6437, 0.4266, 0.6772], ["B", 0.8613, 0.1436, 0.7091], ["O", 0.8336, 0.6556, 0.7311], ["O", 0.0732, 0.5169, 0.7122], ["O", 0.4354, 0.3115, 0.8153], ["O", 0.1912, 0.1403, 0.8124], ["B", 0.3216, 0.3857, 0.6301], ["B", 0.8083, 0.5376, 0.7167], ["B", 0.4295, 0.1038, 0.5891], ["O", 0.1223, 0.7505, 0.6197], ["O", 0.8522, 0.2108, 0.968], ["B", 0.2481, 0.7408, 0.9549], ["O", 0.6942, 0.7319, 0.8018], ["O", 0.002, 0.9958, 0.9661], ["O", 0.0966, 0.6893, 0.8088], ["B", 0.8678, 0.9407, 0.7736], ["O", 0.0239, 0.3378, 0.935], ["O", 0.5322, 0.5188, 0.5751], ["B", 0.5869, 0.6662, 0.9547], ["B", 0.0299, 0.0189, 0.5999], ["B", 0.1032, 0.2771, 0.944], ["O", 0.6178, 0.6685, 0.9284], ["B", 0.6506, 0.875, 0.6022], ["B", 0.621, 0.9863, 0.6858], ["O", 0.1585, 0.845, 0.5769], ["O", 0.7406, 0.1091, 0.6944], ["O", 0.2775, 0.0064, 0.7237], ["O", 0.0585, 0.9467, 0.7029], ["O", 0.9832, 0.105, 0.6112], ["B", 0.9495, 0.343, 0.9567], ["B", 0.9415, 0.4039, 0.7199], ["O", 0.285, 0.6467, 0.8213], ["O", 0.3685, 0.2999, 0.6192], ["B", 0.3184, 0.1887, 0.8253], ["O", 0.4864, 0.142, 0.8844], ["O", 0.7326, 0.0148, 0.6104], ["O", 0.6546, 0.5241, 0.8249], ["O", 0.3736, 0.1672, 0.6572]]}, "definitions": "The barrier for holes is the channel's valence edge less the insulator's, and that for electrons is the insulator's conduction edge less the channel's. By our own rule, the glass's valence edge passes over one filled level for every 20 anions, which in oxides usually puts it 0.2 to 0.7 eV under the highest, and with nitrogen can put it further. Its conduction edge passes over up to as many empty levels that are spread over fewer than ten atoms.", "run_times": ["r²SCAN and HSE06 on the channel's crystal (8 atoms): 8 s on 16 vCPUs (Intel Xeon).", "melt, quench and vibrations of the glass with PET-MAD, 6 runs (130 atoms): 1,594 to 1,760 s each on 4 vCPUs (Intel Xeon).", "r²SCAN relaxation of the glass in the DFT code, 6 runs (130 atoms): 505 to 1,236 s each on 16 vCPUs (AMD EPYC, Intel Xeon).", "levels of the glass in the DFT code, once with HSE06 and twice with dielectric-dependent PBE0, 6 runs (130 atoms): 222 to 370 s each on 16 vCPUs (AMD EPYC, Intel Xeon).", "melt and quench of the insulator on the channel with PET-MAD, 10 runs (305 atoms): 872 to 2,175 s each on 16 vCPUs (AMD EPYC, Intel Xeon).", "r²SCAN relaxation of the stack in the DFT code, 10 runs (401 atoms): 221 to 956 s each on 16 vCPUs (AMD EPYC, Intel Xeon)."]}